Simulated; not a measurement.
{"formula": "Sn21O6(OH)14Cl16", "space_group": "R32", "property": "electric field gradients and quadrupole couplings", "method": {"name": "r²SCAN", "program": "dft", "known_error": "In our tests on 74 crystals, 83 quadrupole couplings of various elements lay typically 10% from the measured ones, and within 25% four times in five, though small ones can be far off."}, "notes": ["The gradients are for atoms at rest. Vzz is the tensor's principal value of largest size. A coupling is the size of eQVzz/h, for the isotope's tabulated quadrupole moment Q (Stone, IAEA, INDC(NDS)-0833, 2021). A site's number counts its element's sites in the structure's order.", "Spin–orbit coupling is left out, which can move the gradients at and beside Sn. In our tests it moved some heavy elements' by next to nothing, and Bi's in Bi₂Se₃ by over half.", "Our tests had no ²H. Where water or a CH₃, NH₃ or NH₄ group turns, a measured coupling is an average, and can be far smaller.", "The remaining notes are on the crystal's structure and ground state.", "The gap in r²SCAN is typically 20 to 30% too narrow, by our tests."], "caution": "Some of these results are doubtful; see the notes after them.", "structure": {"cell": {"a": 10.11, "c": 43.993}, "sites": [["Sn", "6c", 0, 0, 0.0677], ["Sn", "6c", 0, 0, 0.3031], ["Sn", "6c", 0, 0, 0.4091], ["Sn", "9d", 0.2712, 0, 0], ["Sn", "18f", 0.0012, 0.7396, 0.7617], ["Sn", "18f", 0.0345, 0.2193, 0.1298], ["O", "6c", 0, 0, 0.1531], ["O", "18f", -0.0093, 0.1589, 0.6659], ["O", "18f", 0.0058, 0.8302, 0.5609], ["O", "18f", 0.0179, 0.851, 0.8967], ["H", "6c", 0, 0, 0.1751], ["H", "18f", 0.0165, 0.8607, 0.4601], ["H", "18f", 0.0983, 0.2026, 0.3472], ["Cl", "3b", 0, 0, 0.5], ["Cl", "9e", 0.632, 0, 0.5], ["Cl", "18f", 0.0016, 0.6706, 0.6266], ["Cl", "18f", 0.0058, 0.3426, 0.6011]], "relaxed_in": "r²SCAN", "starting_structure": "a calculated one from the Materials Project"}, "values": {"sites": {"Sn1": {"Vzz_1e21_V_per_m2": -25.6, "asymmetry": 0.0}, "Sn2": {"Vzz_1e21_V_per_m2": -28.3, "asymmetry": 0.0}, "Sn3": {"Vzz_1e21_V_per_m2": -24.1, "asymmetry": 0.0}, "Sn4": {"Vzz_1e21_V_per_m2": -28.2, "asymmetry": 0.47}, "Sn5": {"Vzz_1e21_V_per_m2": -20.5, "asymmetry": 0.13}, "Sn6": {"Vzz_1e21_V_per_m2": -28.1, "asymmetry": 0.22}, "O1": {"Vzz_1e21_V_per_m2": 11.1, "asymmetry": 0.0, "isotope": "17O", "quadrupole_coupling_size_MHz": 6.85, "highest_NQR_line_MHz": 2.05}, "O2": {"Vzz_1e21_V_per_m2": -11.8, "asymmetry": 0.77, "isotope": "17O", "quadrupole_coupling_size_MHz": 7.3, "highest_NQR_line_MHz": 2.0}, "O3": {"Vzz_1e21_V_per_m2": -10.1, "asymmetry": 0.94, "isotope": "17O", "quadrupole_coupling_size_MHz": 6.26, "highest_NQR_line_MHz": 1.67}, "O4": {"Vzz_1e21_V_per_m2": -2.04, "asymmetry": 0.4, "isotope": "17O", "quadrupole_coupling_size_MHz": 1.26, "highest_NQR_line_MHz": 0.368}, "H1": {"Vzz_1e21_V_per_m2": 4.34, "asymmetry": 0.0, "isotope": "2H", "quadrupole_coupling_size_MHz": 0.3, "highest_NQR_line_MHz": 0.225}, "H2": {"Vzz_1e21_V_per_m2": 3.74, "asymmetry": 0.07, "isotope": "2H", "quadrupole_coupling_size_MHz": 0.258, "highest_NQR_line_MHz": 0.198}, "H3": {"Vzz_1e21_V_per_m2": 3.89, "asymmetry": 0.08, "isotope": "2H", "quadrupole_coupling_size_MHz": 0.269, "highest_NQR_line_MHz": 0.207}, "Cl1": {"Vzz_1e21_V_per_m2": 2.71, "asymmetry": 0.0, "Vzz_axis": "along c", "isotope": "35Cl", "quadrupole_coupling_size_MHz": 5.36, "highest_NQR_line_MHz": 2.68}, "Cl2": {"Vzz_1e21_V_per_m2": 3.31, "asymmetry": 0.77, "Vzz_axis": "at 62° to the line to its nearest atom, an H", "isotope": "35Cl", "quadrupole_coupling_size_MHz": 6.55, "highest_NQR_line_MHz": 3.58}, "Cl3": {"Vzz_1e21_V_per_m2": 10.6, "asymmetry": 0.11, "Vzz_axis": "towards a neighbouring Sn", "isotope": "35Cl", "quadrupole_coupling_size_MHz": 20.9, "highest_NQR_line_MHz": 10.5}, "Cl4": {"Vzz_1e21_V_per_m2": 5.57, "asymmetry": 0.66, "Vzz_axis": "towards a neighbouring Sn", "isotope": "35Cl", "quadrupole_coupling_size_MHz": 11.0, "highest_NQR_line_MHz": 5.88}}}, "ground_state": {"method": "r²SCAN", "program": "dft", "energy_above_hull_meV_per_atom": 0, "magnetic_order": "none"}, "notes_on_the_results": {"notes": ["By Löwdin's projections, Cl2's p orbital along the axis of Vzz holds 1.79 electrons, and the two across it 1.87 each on average; Cl3's p orbital along the axis of Vzz holds 1.68 electrons, and the two across it 1.89 each on average; Cl4's p orbital along the axis of Vzz holds 1.77 electrons, and the two across it 1.87 each on average. These counts move charge from anions to cations, so they compare only between sites with like neighbours, and to about 0.03 electron. In our tests such counts followed large changes of a gradient, but not always those of about 10%.", "Where the asymmetry is near 1, Vzz's sign and axis say little."]}, "run_times": {"this_property": ["r²SCAN single point with electric field gradients (71 atoms, 32 k-points): 51 s on 16 vCPUs (AMD EPYC).", "r²SCAN single point (71 atoms, 32 k-points): 54 s on 16 vCPUs (AMD EPYC).", "Together these used 28 vCPU-minutes."]}}